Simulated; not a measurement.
{"formula": "Hg(OH)F", "space_group": "P2_12_12_1", "property": "relaxed structure and formation energy", "method": {"name": "r²SCAN", "program": "dft", "known_error": "On oxides and halides in our tests, it missed measured formation enthalpies by 0.07 eV per atom and volumes by 1% on average. Its competing phases and elements may have used any of our builds. Put on one zero, their energies agreed within 0.13 meV per atom in nine of ten, but about one magnetic run in fifty ended in another state."}, "notes": ["A learned potential took the relaxation's first steps, and DFT finished it. No distortion of lower symmetry was looked for, except any that an order of spins or orbitals brings, so the crystal may be unstable against one.", "The values with spin–orbit coupling rest on a further run, with no atom moved. All the others leave it out.", "The hull is built from a list of measured and predicted phases of these elements, in the same method. Most of those were relaxed by a learned potential and then loosely by DFT, which in a few left the potential's cell as it was.", "The formation energy leaves out zero-point energy, which matters with so much hydrogen.", "Our list of phases has no other structure of this formula, so none was compared.", "The gap in r²SCAN is typically 20 to 30% too narrow, by our tests."], "structure": {"cell": {"a": 4.945, "b": 5.969, "c": 6.921}, "sites": [["Hg", "4a", 0.2463, 0.0039, 0.1386], ["O", "4a", 0.0361, 0.9023, 0.3891], ["H", "4a", 0.1397, 0.4893, 0.1081], ["F", "4a", 0.0957, 0.392, 0.6109]], "relaxed_in": "r²SCAN", "before_relaxation": {"source": "a measured one from the Crystallography Open Database", "space_group": "P2_12_12_1", "cell": {"a": 4.963, "b": 5.92, "c": 6.857}, "sites": [["Hg", "4a", 0.2459, 0.0066, 0.1159], ["O", "4a", 0.0348, 0.9035, 0.3778], ["H", "4a", 0.1435, 0.4924, 0.1305], ["F", "4a", 0.0901, 0.3924, 0.6233]]}}, "values": {"formation_energy_eV_per_atom": -1.137, "energy_above_hull_meV_per_atom": 0, "cohesive_energy_eV_per_atom": 2.77, "band_gap_eV": 1.72, "gap_is_direct": false, "least_direct_gap_eV": 1.97, "density_g_per_cm3": 7.69, "volume_Å3_per_atom": 12.77, "magnetic_order": "none", "formation_energy_with_spin_orbit_eV_per_atom": -1.129, "band_gap_with_spin_orbit_eV": 1.62, "least_direct_gap_with_spin_orbit_eV": 1.91, "dimensions_of_bonding": 3, "is_polar": false, "nearest_neighbours_Å": {"O–H": 1.01, "H–F": 1.49, "Hg–O": 2.11}, "neighbours": {"Hg": "3 O (2 at 2.11 and 1 at 2.76 Å, the nearest two 178° apart) and 3 F (1 at 2.50, 1 at 2.51 and 1 at 2.53 Å)", "O": "1 H at 1.01 Å and 3 Hg (2 at 2.11 and 1 at 2.76 Å, the nearest two 110° apart)", "H": "1 O at 1.01 Å, facing 1 F at 1.49 Å (O–H···F 177°)", "F": "1 H at 1.49 Å (bonded to another atom) and 3 Hg (1 at 2.50, 1 at 2.51 and 1 at 2.53 Å)"}, "shortest_distances_of_other_pairs_Å": {"Hg–Hg": 3.46}, "lowest_mixture_of_other_formulas": [{"formula": "Hg2OF2", "space_group": "Cmcm", "share_of_atoms": 0.625, "formation_energy_eV_per_atom": -1.152, "structure_is_from": "our own calculations"}, {"formula": "H2O", "space_group": "Cmc2_1", "share_of_atoms": 0.375, "formation_energy_eV_per_atom": -1.045, "structure_is_from": "the Materials Project"}], "energy_above_that_mixture_meV_per_atom": -25}, "measured": ["Measured at an unlisted temperature: a = 4.963 Å, b = 5.920 Å and c = 6.857 Å (Koordinatsionnaya Khimiya 5, 276, 1979; COD 1530499). The relaxed volume is 1.4% larger. In the measured cell, the relaxed fractional coordinates put every atom within 0.16 Å of its measured place.", "Measured: volume 12.59 Å³/atom (diffraction)."], "notes_on_the_results": {"notes": ["Through its 3 O and 3 F, Hg shares edges with 2 Hg, and corners with 8 Hg (Hg–O/F–Hg 113 to 123°).", "The formation energy is relative to solid Hg, O₂ molecules, H₂ molecules and F₂ molecules.", "The relaxed crystal is itself among the listed phases, one from the Materials Project, and the Materials Project or the COD lists a sample in its space group.", "No moments survive from a start with parallel spins.", "The band gap is indirect, from the zone-boundary point k = (0, 0.5, 0) to Γ. The least direct gap lies at Γ. Here k is in the reciprocal axes of the conventional cell."]}, "run_times": {"relaxation_and_ground_state": ["r²SCAN single point, 2 runs (16 atoms): 11 s (36 k-points) and 14 s (48 k-points, spin-polarised) on 4 vCPUs (AMD EPYC).", "r²SCAN relaxation (16 atoms, 48 k-points, 9 steps): 30 s on 4 vCPUs (AMD EPYC).", "r²SCAN relaxation (16 atoms, 180 k-points, 2 steps): 11 s on 16 vCPUs (AMD EPYC).", "r²SCAN single point with band energies (16 atoms, 48 k-points, bands at 72 k-points): 13 s on 16 vCPUs (AMD EPYC).", "r²SCAN single point with band energies, 2 runs (16 atoms, 48 k-points): 12 s (bands at 7 k-points) and 15 s (bands at 25 k-points) on 4 vCPUs (AMD EPYC).", "r²SCAN+SOC single point with band energies (16 atoms, 36 k-points, bands at 14 k-points): 16 s on 16 vCPUs (AMD EPYC).", "Together these used 16 vCPU-minutes."]}}